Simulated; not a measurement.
{"formula": "Li2PdP4O12", "space_group": "P-1", "property": "relaxed structure and formation energy", "method": {"name": "r²SCAN", "program": "dft", "known_error": "On oxides and halides in our tests, it missed measured formation enthalpies by 0.07 eV per atom and volumes by 1% on average. Its competing phases and elements may have used any of our builds. Put on one zero, their energies agreed within 0.13 meV per atom in nine of ten, but about one magnetic run in fifty ended in another state."}, "notes": ["The hull is built from a list of measured and predicted phases of these elements, in the same method. Most of those were relaxed by a learned potential and then loosely by DFT, which in a few left the potential's cell as it was.", "In our tests the cohesive energies of 22 transition metals missed by 0.4 eV per atom on average, and a compound carries its elements' errors in proportion.", "A label such as P1 counts that element's sites, in the structure's order.", "The formation energy is relative to bcc Li, fcc Pd (ferromagnetic in r²SCAN, unlike the real metal; the moments lower that metal by about 10 meV per Pd atom), black P (measured enthalpies usually start from red P or else from white P, which lies higher) and O₂ molecules.", "Our list of phases has no other structure of this formula, so none was compared.", "In our tests on compounds of Rh, Ir, Pd, Pt or Au with oxygen or a halogen, the gap in r²SCAN was typically 30 to 50% narrower than HSE06's, which may itself be too wide."], "structure": {"cell": {"a": 5.218, "b": 6.974, "c": 7.1, "alpha": 108.27, "beta": 94.09, "gamma": 106.17}, "sites": [["Li", "2i", 0.354, 0.2823, 0.4336], ["Pd", "1a", 0, 0, 0], ["P", "2i", 0.132, 0.5722, 0.7723], ["P", "2i", 0.3246, 0.7873, 0.2082], ["O", "2i", 0.0468, 0.6649, 0.2606], ["O", "2i", 0.0532, 0.2912, 0.2029], ["O", "2i", 0.2891, 0.9936, 0.1992], ["O", "2i", 0.2982, 0.5612, 0.6122], ["O", "2i", 0.3242, 0.6403, 0.9836], ["O", "2i", 0.4361, 0.1932, 0.6575]], "relaxed_in": "r²SCAN", "before_relaxation": {"source": "a guess, made by putting other elements into another crystal's structure, and relaxing or resizing it with learned potentials", "space_group": "P-1", "cell": {"a": 5.276, "b": 7.002, "c": 7.145, "alpha": 108.32, "beta": 94.3, "gamma": 105.57}, "sites": [["Li", "2i", 0.3575, 0.2858, 0.4322], ["Pd", "1a", 0, 0, 0], ["P", "2i", 0.1375, 0.5757, 0.7767], ["P", "2i", 0.3139, 0.7857, 0.2093], ["O", "2i", 0.0318, 0.6575, 0.2438], ["O", "2i", 0.0498, 0.2905, 0.203], ["O", "2i", 0.278, 0.9931, 0.2059], ["O", "2i", 0.2976, 0.5593, 0.6152], ["O", "2i", 0.3336, 0.6521, 0.9858], ["O", "2i", 0.4586, 0.2009, 0.652]]}}, "values": {"formation_energy_eV_per_atom": -2.181, "energy_above_hull_meV_per_atom": 0, "cohesive_energy_eV_per_atom": 5.07, "band_gap_eV": 2.31, "gap_is_direct": false, "least_direct_gap_eV": 2.33, "density_g_per_cm3": 3.12, "volume_Å3_per_atom": 12.21, "magnetic_order": "none", "dimensions_of_bonding": 3, "is_polar": false, "nearest_neighbours_Å": {"P–O": 1.46, "Li–O": 1.94, "Pd–O": 2.01}, "neighbours": {"Li": "5 O at 1.94 to 2.21 Å [distorted LiO₅ square pyramid]", "Pd": "4 O (2 at 2.01 and 2 at 2.02 Å) [PdO₄ square, angles 84 to 96°]", "P1 and P2": "4 O at 1.46 to 1.60 Å", "O1 and O5": "2 P at 1.59 to 1.60 Å (133 to 139° apart)", "O2 and O3": "1 P at 1.52 Å, 1 Pd at 2.01 to 2.02 Å and 1 Li at 2.09 to 2.21 Å", "O4": "1 P at 1.47 Å and 2 Li at 1.95 and 2.07 Å", "O6": "1 P at 1.46 Å and 1 Li at 1.94 Å"}, "shortest_distances_of_other_pairs_Å": {"Li–Li": 2.8, "Li–Pd": 3.18}, "lowest_mixture_of_other_formulas": [{"formula": "LiPO3", "space_group": "P2/c", "share_of_atoms": 0.526, "formation_energy_eV_per_atom": -2.458}, {"formula": "PdP2O6", "space_group": "Pmna", "share_of_atoms": 0.474, "formation_energy_eV_per_atom": -1.869, "structure_is_from": "the Materials Project"}], "energy_above_that_mixture_meV_per_atom": -2}, "notes_on_the_results": {"notes": ["DFT reaches this structure both by itself and after a learned potential has taken the relaxation's first steps. No distortion of lower symmetry was looked for, except any that an order of spins or orbitals brings, so the crystal may be unstable against one.", "Through its 5 O, Li shares edges with 1 Li and 1 Pd, and corners with 5 P. Through its 4 O, Pd shares edges with 2 Li, and corners with 4 P. Through its 4 O, P1 shares corners with 3 Li, 1 Pd and 2 P (P–O–P 133 to 139°). Through its 4 O, P2 shares corners with 2 Li, 1 Pd and 2 P (P–O–P 133 to 139°).", "No moments survive from a start with parallel spins.", "The band gap is indirect, from the zone-boundary point k = (0, 0, 0.5) to the zone-boundary point k = (0.5, 0, −0.5). The least direct gap lies at the zone-boundary point k = (0, 0, 0.5). Here k is in the reciprocal axes of the conventional cell."]}, "run_times": {"relaxation_and_ground_state": ["The learned potential PET-MAD, first guess at the structure, which DFT may not use (19 atoms): 21 s on 4 vCPUs (AMD EPYC).", "r²SCAN single point, 3 runs (19 atoms): from 9 s (48 k-points, spin-polarised) to 17 s (175 k-points) on 16 vCPUs (Intel Xeon), summing to 35 s.", "r²SCAN relaxation, 2 runs (19 atoms): 10 s (36 k-points, 9 steps) and 15 s (48 k-points, 10 steps) on 16 vCPUs (Intel Xeon).", "r²SCAN single point with band energies, 2 runs (19 atoms, 45 k-points): 9 s (bands at 46 k-points) and 16 s (bands at 155 k-points) on 16 vCPUs (Intel Xeon).", "Together these used 24 vCPU-minutes."]}}